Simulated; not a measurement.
{"material": "amorphous Zr₅₉Hf₃₅Ti₆ oxide", "family": "amorphous high-κ oxides", "design": {"base": "Zr", "second": "Ti", "second_percent": 6, "third": "Hf", "third_percent": 35, "fourth": null, "fourth_percent": 0, "nitrogen": 0}, "nominal_atomic_percent": {"Hf": 11.67, "O": 66.67, "Ti": 2.0, "Zr": 19.67}, "method": "One cell of this glass, which learned potentials quenched from the melt and DFT then relaxed. One cell's values scatter about the glass's. Springs kept the hot anions from pairing. So fast a quench leaves more disorder than a real glass has, and the composition may really crystallise or unmix. VASP then calculated the cells in r²SCAN+rVV10 at one k-point, without spin. A cell counts as relaxed if no force is over 0.15 eV/Å. A learned potential proposes how the ions follow a strain or a field, and directions in which it slides are pinned. That can leave one cell's modulus a fifth too high. The moduli are Voigt's averages, an upper bound. Neighbours are counted within 1.32 times the cation's usual distance to its three nearest anions, and their means are over the cations. The mean bond length averages each kind of bond's median. The formation energy is from the elements' crystals and molecules, whose runs had their own cutoff and k-meshes, with no correction. The electrons' responses are plain r²SCAN's. The spectrum is of independent electrons on a finer mesh, with the empty bands raised by HSE06's shift. Tauc's line is fitted where α is 30,000 to 200,000 per cm, and no gap is given where it ends well below the cells' lowest transitions. The index is at 633 nm, from ε∞ in a finite field, with that spectrum's dispersion.", "check_against_measurements": {"summary": "Against measurements on dense films and bulk glasses of oxides and oxynitrides, this method's mean error, and its root-mean-square error in a change, were: density 1% low and 5% (45 cases); Young's modulus 18% low and 21% (29 cases); index 1% high and 3% (34 cases); dielectric constant κ 3% low and 37% (76 cases); Tauc gap 13% low and 23% (31 cases, and 1 with no value). Over amorphous materials of all sorts, they were 1% high and 2% for 50 bond lengths, and 1% high and 13% for 53 coordination numbers. No formation energy or thermal conductivity was compared.", "properties": {"density": {"bar": "met", "least_change_taken_as_resolved": "12%"}, "Young's modulus": {"bar": "missed, with an error in a change of 21% (23% among films), against a bar of 11% and 64% for predicting no change", "least_change_taken_as_resolved": "26%"}, "refractive index": {"bar": "missed, with an error in a change of 4.1% among films, against a bar of 3.5% and 19% for predicting no change", "least_change_taken_as_resolved": "7%"}, "dielectric constant κ": {"bar": "missed, with an error in a change of 37% (45% among films), against a bar of 15% and 90% for predicting no change", "least_change_taken_as_resolved": "57%"}, "Tauc gap": {"bar": "missed, with an error in a change of 23%, against a bar of 9% and 39% for predicting no change", "least_change_taken_as_resolved": "26%"}, "mean bond length": {"bar": "missed, with an error in a change of 2.7% among films, against a bar of 2% and 22% for predicting no change", "least_change_taken_as_resolved": "4%"}, "mean coordination number": {"bar": "missed, with an error in a change of 13% (15% among films), against a bar of 10% and 69% for predicting no change", "least_change_taken_as_resolved": "17%"}}}, "known_limit": "In the comparison with measurements, five of nine films with much La or Zr had a calculated κ of 1.6 to 1.8 times the measured one, though two of LaLuO₃ had a third too little. So a rise in κ that comes from adding either may not be real.", "atoms_in_the_cell": {"Hf": 11, "O": 66, "Ti": 2, "Zr": 20}, "density_g_per_cm3": 6.507, "youngs_modulus_gpa": 110.001, "mean_coordination": 6.212, "mean_bond_length_angstrom": 2.103, "formation_energy_ev_per_atom": -3.64, "bulk_modulus_gpa": 129.868, "shear_modulus_gpa": 40.476, "failures": [], "structure_from_the_learned_potential": {"cubic_cell_side_angstrom": 10.824, "positions_angstrom": {"Hf": [[3.151, 6.664, 5.359], [5.895, 7.667, 7.908], [4.959, 2.538, 10.327], [6.422, 6.147, 5.074], [7.503, 2.09, 4.618], [3.551, 0.954, 7.212], [4.369, 4.823, 2.805], [6.96, 0.495, 7.591], [9.885, 10.414, 4.606], [0.943, 5.012, 2.282], [5.061, 1.793, 2.564]], "O": [[1.969, 2.113, 8.345], [8.929, 3.07, 3.266], [2.169, 7.24, 10.273], [6.94, 9.246, 7.138], [2.978, 8.172, 6.682], [4.028, 4.009, 9.164], [6.186, 5.973, 2.99], [0.628, 3.537, 6.697], [4.839, 9.217, 8.907], [5.185, 1.286, 8.605], [3.608, 3.001, 3.367], [9.949, 8.769, 6.005], [2.561, 1.24, 5.534], [2.586, 5.717, 3.336], [3.32, 0.596, 2.539], [2.375, 10.278, 7.725], [2.354, 4.389, 0.851], [4.208, 6.775, 8.78], [7.691, 7.752, 4.955], [10.14, 5.775, 6.398], [8.395, 6.812, 1.668], [6.61, 8.733, 0.75], [8.12, 5.066, 4.819], [8.549, 1.707, 0.572], [6.612, 2.509, 6.379], [7.348, 10.589, 9.367], [6.271, 5.635, 7.087], [0.848, 7.865, 8.084], [8.545, 1.747, 8.156], [5.149, 0.037, 6.322], [10.07, 5.547, 3.425], [1.818, 9.813, 10.162], [1.522, 4.693, 9.17], [6.083, 0.769, 3.915], [3.149, 1.577, 10.68], [1.297, 9.63, 1.746], [6.604, 3.374, 9.316], [8.73, 0.059, 2.896], [2.359, 5.493, 6.765], [0.786, 7.032, 1.728], [4.97, 3.564, 1.197], [0.951, 3.57, 3.79], [7.959, 0.143, 5.544], [10.701, 3.64, 1.104], [10.558, 2.368, 9.499], [6.361, 3.326, 3.364], [9.3, 2.457, 5.751], [4.372, 6.325, 1.168], [7.147, 7.089, 9.292], [0.037, 1.141, 3.73], [9.268, 4.843, 9.077], [1.017, 1.331, 1.137], [9.527, 9.238, 0.525], [5.258, 7.711, 5.786], [3.894, 3.099, 6.793], [10.801, 0.19, 6.537], [5.67, 1.039, 0.738], [1.181, 9.855, 4.487], [10.246, 6.93, 10.009], [9.899, 8.597, 3.425], [4.59, 5.267, 4.863], [3.551, 8.132, 3.533], [6.343, 8.978, 3.202], [1.14, 7.314, 4.995], [4.04, 9.508, 0.843], [7.955, 4.459, 0.611]], "Ti": [[2.472, 10.796, 0.843], [2.356, 3.826, 7.553]], "Zr": [[2.889, 8.485, 8.762], [2.024, 1.66, 3.777], [3.37, 5.678, 10.327], [1.423, 2.812, 10.503], [8.605, 2.981, 9.902], [9.586, 7.131, 4.937], [6.281, 9.611, 5.153], [5.658, 3.797, 7.559], [5.829, 10.142, 10.436], [9.924, 1.77, 1.953], [1.542, 8.275, 3.224], [0.113, 5.947, 8.29], [7.984, 4.904, 2.594], [8.334, 8.963, 2.029], [10.206, 4.063, 5.038], [8.427, 6.237, 10.469], [0.501, 8.421, 0.173], [10.499, 1.864, 7.467], [1.12, 9.166, 6.433], [4.955, 8.144, 2.002]]}}, "structure_relaxed_by_dft": {"cubic_cell_side_angstrom": 10.802, "positions_angstrom": {"Hf": [[3.141, 6.652, 5.333], [5.891, 7.649, 7.874], [4.96, 2.521, 10.308], [6.412, 6.155, 5.041], [7.48, 2.104, 4.624], [3.549, 0.96, 7.192], [4.355, 4.789, 2.809], [6.956, 0.485, 7.578], [9.848, 10.398, 4.621], [0.942, 5.007, 2.274], [5.052, 1.778, 2.561]], "O": [[1.967, 2.107, 8.309], [8.9, 3.072, 3.269], [2.175, 7.233, 10.253], [6.934, 9.225, 7.106], [2.974, 8.156, 6.662], [4.03, 3.99, 9.137], [6.162, 5.974, 2.972], [0.608, 3.559, 6.712], [4.839, 9.191, 8.871], [5.174, 1.249, 8.612], [3.589, 2.974, 3.36], [9.922, 8.758, 5.994], [2.533, 1.261, 5.528], [2.572, 5.685, 3.349], [3.34, 0.566, 2.537], [2.375, 10.261, 7.705], [2.355, 4.378, 0.86], [4.211, 6.749, 8.75], [7.683, 7.757, 4.915], [10.116, 5.776, 6.37], [8.385, 6.789, 1.676], [6.592, 8.698, 0.747], [8.099, 5.062, 4.806], [8.526, 1.706, 0.586], [6.594, 2.497, 6.389], [7.351, 10.541, 9.35], [6.289, 5.643, 7.057], [0.848, 7.846, 8.073], [8.53, 1.739, 8.153], [5.137, 0.045, 6.307], [10.062, 5.537, 3.421], [1.815, 9.809, 10.131], [1.532, 4.676, 9.168], [6.082, 0.767, 3.912], [3.135, 1.573, 10.657], [1.277, 9.626, 1.724], [6.592, 3.353, 9.299], [8.707, 0.053, 2.889], [2.332, 5.487, 6.754], [0.786, 7.022, 1.716], [4.956, 3.54, 1.202], [0.94, 3.546, 3.765], [7.945, 0.158, 5.539], [10.665, 3.644, 1.092], [10.546, 2.348, 9.501], [6.333, 3.331, 3.367], [9.269, 2.458, 5.754], [4.344, 6.29, 1.176], [7.133, 7.094, 9.272], [0.002, 1.156, 3.769], [9.254, 4.831, 9.045], [1.044, 1.357, 1.209], [9.489, 9.19, 0.515], [5.239, 7.707, 5.758], [3.903, 3.099, 6.781], [10.775, 0.189, 6.527], [5.663, 1.026, 0.741], [1.195, 9.864, 4.476], [10.25, 6.894, 9.976], [9.903, 8.591, 3.412], [4.582, 5.252, 4.861], [3.53, 8.101, 3.519], [6.32, 8.959, 3.187], [1.133, 7.313, 4.98], [4.022, 9.477, 0.822], [7.934, 4.462, 0.598]], "Ti": [[2.482, 10.764, 0.834], [2.367, 3.816, 7.544]], "Zr": [[2.893, 8.468, 8.73], [2.007, 1.628, 3.747], [3.364, 5.665, 10.3], [1.42, 2.812, 10.509], [8.597, 2.981, 9.894], [9.576, 7.118, 4.911], [6.26, 9.598, 5.132], [5.66, 3.818, 7.55], [5.822, 10.116, 10.403], [9.898, 1.766, 1.976], [1.512, 8.286, 3.214], [0.126, 5.907, 8.25], [7.964, 4.906, 2.577], [8.308, 8.945, 2.034], [10.185, 4.05, 5.026], [8.42, 6.246, 10.444], [0.499, 8.403, 0.143], [10.484, 1.859, 7.469], [1.111, 9.155, 6.43], [4.938, 8.106, 1.994]]}}, "run_times": ["melt and quench on the learned potential PET-MAD-S 1.6 (with VASP's single points, to correct its pressure), 6 runs (99 to 102 atoms): 6,862 to 10,699 s each on 4 vCPUs (AMD EPYC).", "r²SCAN+rVV10 relaxation in VASP, 6 runs (99 to 102 atoms): 423 to 1,552 s each on 16 vCPUs (AMD EPYC, Intel Xeon).", "r²SCAN response to a field in VASP, 4 runs (102 atoms): 954 to 4,270 s each on 16 vCPUs (AMD EPYC, Intel Xeon).", "r²SCAN+rVV10 force constants in VASP, 4 runs (102 atoms): 329 to 963 s each on 16 vCPUs (AMD EPYC, Intel Xeon).", "r²SCAN+rVV10 elastic constants in VASP, 6 runs (99 to 102 atoms): 505 to 2,204 s each on 16 vCPUs (AMD EPYC).", "HSE06 levels in VASP, 4 runs (102 atoms): 209 to 333 s each on 16 vCPUs (AMD EPYC, Intel Xeon).", "r²SCAN optical spectrum in VASP, 4 runs (102 atoms): 665 to 1,056 s each on 16 vCPUs (AMD EPYC, Intel Xeon)."]}